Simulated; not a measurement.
{"formula": "Tl2SbF5", "space_group": "Cmcm", "property": "electric field gradients and quadrupole couplings", "method": {"name": "r²SCAN+rVV10", "program": "dft", "known_error": "In our tests on 74 crystals, 83 quadrupole couplings of various elements lay typically 10% from the measured ones, and within 25% four times in five, though small ones can be far off."}, "notes": ["The gradients are for atoms at rest. Vzz is the tensor's principal value of largest size. A coupling is the size of eQVzz/h, for the isotope's tabulated quadrupole moment Q (Stone, IAEA, INDC(NDS)-0833, 2021). A site's number counts its element's sites in the structure's order.", "Spin–orbit coupling is left out, which can move the gradients at and beside Tl and Sb. In our tests it moved some heavy elements' by next to nothing, and Bi's in Bi₂Se₃ by over half.", "We haven't compared a gradient at Tl1 and Tl2 with measurement, so the known error doesn't cover it.", "The remaining notes are on the crystal's structure and ground state.", "Without spin–orbit coupling, the gap in r²SCAN+rVV10 of a halide of Tl or Pb is typically about 10% too narrow.", "With spin–orbit coupling a gap in r²SCAN+rVV10 is usually too narrow, so it needn't be nearer the real one than the gap without."], "caution": "Some of these results are doubtful; see the notes after them.", "structure": {"cell": {"a": 6.388, "b": 13.407, "c": 6.68}, "sites": [["Tl", "4c", 0, 0.0623, 0.25], ["Tl", "4c", 0, 0.7449, 0.25], ["Sb", "4c", 0, 0.4111, 0.25], ["F", "4c", 0, 0.2639, 0.25], ["F", "16h", 0.2294, 0.38, 0.0359]], "relaxed_in": "r²SCAN+rVV10", "starting_structure": "a calculated one from the Materials Project"}, "values": {"sites": {"Tl1": {"Vzz_1e21_V_per_m2": 3.1, "asymmetry": 0.88}, "Tl2": {"Vzz_1e21_V_per_m2": 0.33, "asymmetry": 0.29}, "Sb": {"Vzz_1e21_V_per_m2": -29.5, "asymmetry": 0.05, "Vzz_axis": "along b (towards a neighbouring F)", "isotope": "121Sb", "quadrupole_coupling_size_MHz": 388, "highest_NQR_line_MHz": 116}, "F1": {"Vzz_1e21_V_per_m2": 13.7, "asymmetry": 0.02}, "F2": {"Vzz_1e21_V_per_m2": 8.26, "asymmetry": 0.25}}}, "ground_state": {"method": "r²SCAN+rVV10", "program": "dft", "energy_above_hull_meV_per_atom": 0, "magnetic_order": "none"}, "notes_on_the_results": {"notes": ["By Löwdin's projections, Sb's p orbital along the axis of Vzz holds 0.71 electrons, and the two across it 0.45 each on average. These counts move charge from anions to cations, so they compare only between sites with like neighbours, and to about 0.03 electron. In our tests such counts followed large changes of a gradient, but not always those of about 10%.", "Where the asymmetry is near 1, Vzz's sign and axis say little."]}, "run_times": {"this_property": ["r²SCAN+rVV10 single point with electric field gradients (16 atoms, 144 k-points): 13 s on 16 vCPUs (Intel Xeon).", "r²SCAN+rVV10 single point (16 atoms, 144 k-points): 20 s on 16 vCPUs (Intel Xeon).", "Together these used 8.8 vCPU-minutes."]}}